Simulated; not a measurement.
{"formula": "RbCoTiS3", "space_group": "P2_1/m", "property": "electric field gradients and quadrupole couplings", "method": {"name": "r²SCAN", "program": "dft", "known_error": "In our tests on 74 crystals, none a known magnet or with a U, 83 quadrupole couplings lay typically 10% from the measured ones, but small ones can be far off, and in four salts with nearly degenerate d orbitals Fe's Mössbauer splittings were mostly 1.6 to 3 times too large."}, "notes": ["The gradients are for atoms at rest. Vzz is the tensor's principal value of largest size. A coupling is the size of eQVzz/h, for the isotope's tabulated quadrupole moment Q (Stone, IAEA, INDC(NDS)-0833, 2021). A site's number counts its element's sites in the structure's order.", "The gradients are those of the magnetic state, whose order, uneven filling of the orbitals or slight distortion can give a site a gradient or an asymmetry that the structure's symmetry forbids. Where it makes a site's atoms differ, the largest is given. An NQR line leaves out the hyperfine field of that order, which would split it.", "The remaining notes are on the crystal's structure and ground state.", "r²SCAN's large moments can open a gap in a chalcogenide or pnictide of Fe, Co or Ni that is really a metal, as FeSe is, though a real gap may also be over twice as wide.", "r²SCAN can choose the wrong magnetic order, or give one to a crystal that really has none.", "r²SCAN puts the magnetic metals Cr, Fe and Co too low in energy beside many of their compounds, so this crystal's energy above the hull may be too high."], "structure": {"cell": {"a": 8.586, "b": 3.585, "c": 9.344, "beta": 115.17}, "sites": [["Rb", "2e", 0.2372, 0.25, 0.2536], ["Co", "2e", 0.0787, 0.25, 0.611], ["Ti", "2e", 0.6872, 0.25, 0.1586], ["S", "2e", 0.1278, 0.25, 0.8652], ["S", "2e", 0.5216, 0.25, 0.8628], ["S", "2e", 0.7857, 0.25, 0.4427]], "relaxed_in": "r²SCAN", "starting_structure": "a calculated one from the Alexandria database"}, "values": {"sites": {"Rb": {"Vzz_1e21_V_per_m2": -5.29, "asymmetry": 0.69, "isotope": "87Rb", "quadrupole_coupling_size_MHz": 17.1, "highest_NQR_line_MHz": 9.18}, "Co": {"Vzz_1e21_V_per_m2": 2.25, "asymmetry": 0.72, "Vzz_axis": "at 30° to its shortest bond (to S)", "isotope": "59Co", "quadrupole_coupling_size_MHz": 22.8, "highest_NQR_line_MHz": 4.62}, "Ti": {"Vzz_1e21_V_per_m2": -1.97, "asymmetry": 0.21, "isotope": "49Ti", "quadrupole_coupling_size_MHz": 11.7, "highest_NQR_line_MHz": 2.51}, "S1": {"Vzz_1e21_V_per_m2": 3.43, "asymmetry": 0.59, "isotope": "33S", "quadrupole_coupling_size_MHz": 5.75, "highest_NQR_line_MHz": 3.04}, "S2": {"Vzz_1e21_V_per_m2": -2.08, "asymmetry": 0.06, "isotope": "33S", "quadrupole_coupling_size_MHz": 3.49, "highest_NQR_line_MHz": 1.74}, "S3": {"Vzz_1e21_V_per_m2": -3.16, "asymmetry": 0.13, "isotope": "33S", "quadrupole_coupling_size_MHz": 5.31, "highest_NQR_line_MHz": 2.66}}}, "ground_state": {"method": "r²SCAN", "program": "dft", "energy_above_hull_meV_per_atom": 1, "magnetic_order": "antiferromagnetic"}, "notes_on_the_results": {"notes": ["By Löwdin's projections, Co's d orbitals hold 7.71 electrons, and dxy + dx²−y² − (dxz + dyz)/2 − dz² is +0.13, with z along the axis of Vzz. These counts move charge from anions to cations, so they compare only between sites with like neighbours, and to about 0.03 electron. A positive imbalance makes Vzz more positive, but uneven p orbitals, which aren't counted, often outweigh it.", "The remaining notes are on the crystal's structure and ground state.", "Against the structure on which the magnetic orders were first compared, the lowest one's relaxation shifts atoms by up to 0.09 Å."]}, "run_times": {"this_property": ["r²SCAN single point with electric field gradients (12 atoms, 180 k-points, spin-polarised): 67 s on 16 vCPUs (Intel Xeon).", "r²SCAN single point (12 atoms, 180 k-points, spin-polarised): 73 s on 16 vCPUs (Intel Xeon).", "Together these used 37 vCPU-minutes."]}}